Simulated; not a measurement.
{"what": "The passage of one Cs atom through monolayer 1H-MoS₂ with a vacancy of one Mo and all its six S neighbours.", "series": ["Metals through monolayer 1H-MoS₂ with a vacancy of one Mo and all its six S neighbours (the metal changes)", "Cs through openings in monolayer 1H-MoS₂ (the opening changes)"], "method": "Plane-wave PAW DFT in our DFT code, with a smooth cutoff about 450 eV, Gaussian smearing of 0.01 eV, a dipole correction and a search for lower electronic states at each minimum and top. Structures, and every value that names no other method, are from r²SCAN+rVV10 on Γ alone, at its own lattice constant. The values of HSE06+rVV10, rev-vdW-DF2, RPBE are single points at those structures, and not their own minima or saddles. HSE06's rVV10 has our DFT code's own fitted damping. RPBE has no dispersion. Each value under energies includes the change that r²SCAN+rVV10 gave on a Γ-centred 3×3 k-mesh. The periodic cell is neutral, with one guest, and the sheet free-standing, with no substrate, metal film or field. Energies are static, with no zero-point or thermal terms, and with collinear spin and no spin–orbit coupling.", "search": "The learned potential PET-MAD-S 1.6 proposed the structures: it dropped the atom on up to ten spots of each face (or of one, where they're alike) and put it at 16 random places in the sheet, all within 3.8 Å of the defect's middle, and relaxed 5 ways through, of which 1 had its minima relaxed in DFT. The minima and tops given here were then relaxed in r²SCAN+rVV10, with every atom free and the cell fixed, the tops by a climbing elastic band. The atom was also dropped into the widest channel in r²SCAN+rVV10 itself. The path is the lowest over all those hops, which may be joined through copies by symmetry. Hops that looked far lower than the highest weren't climbed. No path was tried on which the atom stays behind in place of one of the sheet's, so a lower route may exist.", "lab_check": "The barriers are unchecked, as we found no measured one for a metal's passage through a known opening. Against related measurements, mostly on supported sheets or bulk crystals, r²SCAN+rVV10 missed two of our marks. Taking a top under the free atom's energy plus 0.3 eV as passable, it gave 4 of 5 reported outcomes (3 of them inferred with DFT's help), but not the only one that was blocked, Au at bilayer silica. For K on graphene it gave a binding 46% (0.46 eV) stronger, and a height just over 7% lower, than those on graphite, against marks of 25% and 7%. It met our marks on 6 bond lengths in graphene's holes (1.2% off on average; 4 are EXAFS fits of N-doped carbon powders) and on adatoms' sites and magnetism (5 of 6 right, but not Co's site).", "known_errors": "The search can miss a lower path or minimum. A second one, with other random starts and twice the effort, moved 5 of 58 random cases' barriers by over 0.1 eV: one down by 0.4 eV (53%), and four up by 8 to 14%. Another learned potential led DFT to a barrier over 0.1 eV lower in 2 of 27 (by 4 to 5%), and to such a deeper minimum in 1 of 28 (by 7% of its binding). Cells about twice as large moved 10 barriers by 0.05 eV on average (1.5% of their mean, but 45% of the smallest), and their binding energies by up to 7%, though the cases that depend most on the k-mesh weren't among them. In 4 cases VASP, on the same structures, differed by up to 0.02 eV in the barrier (at most 8%) and up to 0.13 eV in the binding energy (29% of that one).", "definitions": "A minimum counts if the guest has pulled none of the sheet's atoms from its place and lies within 4.6 Å of the defect's axis, or else only where no other was found. A landing is the lowest such one that an atom dropped from that side relaxed into, which can lie within the sheet, or at which the proposed paths stopped at over 2.1 Å from the middle on that side, if the way from there has the same top. A barrier is the path's top over that landing, so it leaves out the energy to get away again afterwards. The binding energy is the free atom's and the empty sheet's, less that of the deepest minimum that counts, which needn't lie on the path. A height is over the sheet's middle plane, as that lies about the atom. The solid metal is bcc Cs.", "empty_sheet": {"cell": "Mo26S48", "unstrained_lattice_constant_A": 3.172, "faces_are_alike": true, "widest_straight_channel_radius_to_the_nuclei_A": 3.09, "cell_moment_muB": {"r²SCAN+rVV10": 6.0, "HSE06+rVV10": 6.0, "rev-vdW-DF2": 6.0, "RPBE": 6.0}, "highest_filled_and_lowest_empty_level_from_the_upper_vacuum_eV": {"r²SCAN+rVV10": [-5.71, -5.42], "HSE06+rVV10": [-6.04, -5.33]}, "about": "This is the lowest form that was found from starts near the plain cut. One whose atoms have hopped to other sites could be lower.", "largest_move_as_the_opening_relaxed_A": 0.31}, "free_atom_moment_muB": {"r²SCAN+rVV10": 1.0, "HSE06+rVV10": 1.0, "rev-vdW-DF2": 1.0, "RPBE": 1.0}, "outcome": "In r²SCAN+rVV10 the cell's moment is 5 μB at the upper landing and 1 at the top, so the barrier assumes that the spin changes freely on the way.", "energies": {"barrier_from_above_eV": {"r²SCAN+rVV10": 1.93, "HSE06+rVV10": 1.79, "rev-vdW-DF2": 1.41, "RPBE": 1.94}, "binding_energy_eV": {"r²SCAN+rVV10": 3.81, "HSE06+rVV10": 3.76, "rev-vdW-DF2": 3.51, "RPBE": 3.01}, "top_over_the_free_atom_eV": {"r²SCAN+rVV10": -1.87, "HSE06+rVV10": -1.98, "rev-vdW-DF2": -2.1, "RPBE": -1.06}, "deepest_minimum_over_the_solid_metal_eV": {"r²SCAN+rVV10": -3.03}, "top_over_the_solid_metal_eV": {"r²SCAN+rVV10": -1.1}, "deepest_minimum_over_an_adatom_on_the_perfect_sheet_eV": {"r²SCAN+rVV10": -1.63, "HSE06+rVV10": -1.59, "rev-vdW-DF2": -1.67, "RPBE": -1.62}, "top_over_an_adatom_on_the_perfect_sheet_eV": {"r²SCAN+rVV10": 0.31, "HSE06+rVV10": 0.2, "rev-vdW-DF2": -0.25, "RPBE": 0.32}}, "agreement": {"barrier_from_above": "The 4 functionals span 0.53 eV (27% of r²SCAN+rVV10's value), and agree on the sign.", "binding_energy": "The 4 functionals span 0.80 eV (21% of r²SCAN+rVV10's value), and agree on the sign.", "top_over_the_free_atom": "The 4 functionals span 1.04 eV (56% of r²SCAN+rVV10's value), and agree on the sign."}, "rates": {"about": "log₁₀ of the passages a second of an atom at the upper landing, by Arrhenius's law with an assumed, and not calculated, attempt frequency of 10¹³ per second. It leaves out getting away on the far side, and the atom's leaving by easier ways.", "at_100_C": {"r²SCAN+rVV10": -13.1, "HSE06+rVV10": -11.2, "rev-vdW-DF2": -6.0, "RPBE": -13.2, "spread_in_decades": 7.2}, "at_400_C": {"r²SCAN+rVV10": -1.4, "HSE06+rVV10": -0.4, "rev-vdW-DF2": 2.4, "RPBE": -1.5, "spread_in_decades": 4.0}}, "landing_from_above": {"height_A": 3.0, "nearest_neighbours_A": {"S": [3.62, 3.62, 3.62], "Mo": [4.32, 4.32, 4.32, 4.32, 4.32, 4.32]}, "guest_hirshfeld_moment_muB": 0.03, "guest_bader_charge_e": 0.86, "largest_move_of_a_sheet_atom_A": 0.06, "cell_moment_muB": {"r²SCAN+rVV10": 5.0, "HSE06+rVV10": 5.0, "rev-vdW-DF2": 5.0, "RPBE": 5.0}, "highest_filled_and_lowest_empty_level_from_the_upper_vacuum_eV": {"r²SCAN+rVV10": [-5.1, -4.75], "HSE06+rVV10": [-5.26, -4.52]}}, "top_of_the_path": {"height_A": -0.01, "nearest_neighbours_A": {"Mo": [3.17, 3.17, 3.17, 3.18, 3.19, 3.19], "S": [3.66, 3.67, 3.67, 3.68, 3.68, 3.68]}, "guest_hirshfeld_moment_muB": 0.03, "guest_bader_charge_e": 0.52, "largest_move_of_a_sheet_atom_A": 0.12, "cell_moment_muB": {"r²SCAN+rVV10": 1.0, "HSE06+rVV10": 1.0, "rev-vdW-DF2": 1.0, "RPBE": 1.0}, "highest_filled_and_lowest_empty_level_from_the_upper_vacuum_eV": {"r²SCAN+rVV10": [-5.86, -5.67], "HSE06+rVV10": [-6.16, -5.47]}, "energy_of_bending_the_sheet_alone_eV": 0.16}, "path": {"about": "From above to below, in r²SCAN+rVV10, without the finer mesh. Energies count from the landing from above, and the images' include the smearing's entropy.", "steps": [{"minimum_eV": 0.0, "height_A": 3.0, "nearest_neighbours_A": {"S": [3.62, 3.62, 3.62], "Mo": [4.32, 4.32, 4.32, 4.32, 4.32, 4.32]}}, {"hop": "climbed", "top_eV": "at one of its ends", "images_height_A": [3.0, 2.42, 1.82, 1.16, 0.42, -0.01], "images_eV": [0.0, 0.21, 0.93, 1.7, 1.89, 1.89], "images_cell_moment_muB": [5.0, 5.0, 5.0, 1.0, 1.0, 1.0]}, {"minimum_eV": 1.89, "height_A": -0.01, "nearest_neighbours_A": {"Mo": [3.17, 3.17, 3.17, 3.18, 3.19, 3.19], "S": [3.66, 3.67, 3.67, 3.68, 3.68, 3.68]}}, {"hop": "a copy of another by symmetry", "top_eV": "at one of its ends", "images_height_A": [0.01, -0.42, -1.16, -1.82, -2.42, -3.0], "images_eV": [1.89, 1.89, 1.7, 0.93, 0.21, 0.0], "images_cell_moment_muB": [1.0, 1.0, 1.0, 5.0, 5.0, 5.0]}, {"minimum_eV": 0.0, "height_A": -3.0, "nearest_neighbours_A": {"S": [3.62, 3.62, 3.62], "Mo": [4.32, 4.32, 4.32, 4.32, 4.32, 4.32]}}], "crosses_this_far_from_the_axis_A": 0.0}, "structures": {"about": "Cartesian positions in Å, from r²SCAN+rVV10, of the guest and of 24 of the sheet's atoms about its way.", "cell": [[14.276, 8.242, 0.0], [-14.276, 8.242, 0.0], [0.0, 0.0, 17.0]], "empty": ["Mo 3.09 -0.19 0.00", "S 4.68 -0.92 1.57", "S 4.68 -0.92 -1.57", "S -2.93 1.67 1.52", "S -2.93 1.67 -1.52", "Mo -1.41 2.75 0.00", "S -1.55 4.52 1.56", "S -1.55 4.52 -1.56", "Mo 1.41 2.75 0.00", "S 2.93 1.67 1.52", "S 2.93 1.67 -1.52", "S 1.55 4.52 1.56", "S 1.55 4.52 -1.56", "Mo -1.73 -2.60 0.00", "S 0.00 -3.36 1.51", "S 0.00 -3.36 -1.51", "Mo 1.73 -2.60 0.00", "S 3.16 -3.60 1.57", "S 3.16 -3.60 -1.57", "S -3.16 -3.60 1.57", "S -3.16 -3.60 -1.57", "S -4.68 -0.92 1.57", "S -4.68 -0.92 -1.56", "Mo -3.09 -0.19 0.00"], "landing_from_above": ["Cs 0.00 0.00 2.98", "Mo 3.09 -0.21 -0.03", "S 4.67 -0.93 1.56", "S 4.71 -0.93 -1.57", "S -2.87 1.65 1.51", "S -2.91 1.68 -1.52", "Mo -1.36 2.78 -0.03", "S -1.53 4.51 1.56", "S -1.55 4.54 -1.57", "Mo 1.36 2.78 -0.03", "S 2.87 1.65 1.51", "S 2.91 1.68 -1.52", "S 1.53 4.51 1.56", "S 1.55 4.54 -1.57", "Mo -1.73 -2.57 -0.03", "S 0.00 -3.31 1.51", "S 0.00 -3.36 -1.52", "Mo 1.73 -2.57 -0.03", "S 3.14 -3.58 1.56", "S 3.16 -3.61 -1.57", "S -3.14 -3.58 1.56", "S -3.16 -3.61 -1.57", "S -4.67 -0.93 1.56", "S -4.70 -0.93 -1.57", "Mo -3.09 -0.21 -0.03"], "top_of_the_path": ["Cs -0.01 0.01 -0.01", "Mo 3.17 -0.24 0.00", "S 4.72 -0.96 1.59", "S 4.72 -0.96 -1.59", "S -2.90 1.67 1.51", "S -2.90 1.67 -1.51", "Mo -1.37 2.87 0.00", "S -1.53 4.57 1.59", "S -1.53 4.57 -1.59", "Mo 1.37 2.87 0.00", "S 2.90 1.67 1.51", "S 2.90 1.67 -1.51", "S 1.53 4.57 1.59", "S 1.53 4.57 -1.59", "Mo -1.80 -2.62 0.00", "S 0.00 -3.35 1.51", "S 0.00 -3.35 -1.51", "Mo 1.80 -2.62 0.00", "S 3.19 -3.61 1.59", "S 3.19 -3.61 -1.59", "S -3.19 -3.61 1.59", "S -3.19 -3.61 -1.59", "S -4.72 -0.96 1.59", "S -4.72 -0.96 -1.59", "Mo -3.17 -0.25 0.00"]}, "run_times": ["relaxation with r²SCAN+rVV10 in our DFT code (3 atoms): 6 s on 8 vCPUs (AMD EPYC).", "starting structures, relaxed by the learned potential PET-MAD-S 1.6 (74 atoms): 49 s on 4 vCPUs (AMD EPYC).", "r²SCAN+rVV10 relaxations in our DFT code, with searches for lower electronic states, 22 runs (74 to 75 atoms): 299 to 1,781 s each on 16 vCPUs (AMD EPYC, Intel Xeon).", "a search for resting places and paths, by the learned potential PET-MAD-S 1.6 (75 atoms): 853 s on 8 vCPUs (AMD EPYC).", "r²SCAN+rVV10 climbing elastic band in our DFT code, with a search for lower electronic states at its top (75 atoms): 2,638 s on 16 vCPUs (Intel Xeon).", "single points in our DFT code, with searches for lower electronic states, by r²SCAN+rVV10, rev-vdW-DF2, RPBE, 4 runs (1 to 75 atoms): 65 to 2,076 s each on 16 vCPUs (AMD EPYC, Intel Xeon).", "HSE06+rVV10 single point in our DFT code, started from r²SCAN+rVV10's, with searches for lower electronic states, 2 runs (75 atoms): 133 to 145 s each on one H100.", "single points in our DFT code, with searches for lower electronic states, by r²SCAN+rVV10 (74 atoms): 799 s on 16 vCPUs (AMD EPYC).", "HSE06+rVV10 single point in our DFT code, started from r²SCAN+rVV10's, with searches for lower electronic states, 2 runs (1 to 74 atoms): 26 to 161 s each on one H200.", "r²SCAN+rVV10 relaxation of the solid metal in our DFT code (1 atoms): 25 s on 8 vCPUs (Intel Xeon)."]}